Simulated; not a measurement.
{"formula": "Tl3Tm2ScS6", "space_group": "C2/m", "property": "refractive index and optical absorption", "method": {"name": "r²SCAN by independent particles, moved to HSE06's gap, without excitons, local fields, phonons or spin–orbit coupling", "program": "our DFT code", "known_error": "We have no test with 4f electrons held in the core, and in our tests on 54 other crystals with direct gaps over 1.2 eV, it missed the refractive index measured below the gap by 3% on average."}, "notes": ["If p, d or f levels of Tl form a band edge, spin–orbit coupling mixes them, which can brighten a weak or forbidden transition, though not one that parity forbids, and can shrink the spread between polarisations. The 4f electrons of Tm are held in the core, so every transition from or to them is missing, and the real crystal can absorb light below these onsets.", "The onsets share the error of HSE06's gap. In our tests on six semiconductors with 4f electrons in the core, HSE06's gap was narrower than the measured one, mostly an edge of absorption, by 0.35 eV on average and by up to 0.6.", "Coordinates of k are in the reciprocal axes of the conventional cell.", "The remaining notes are on the crystal's structure and ground state.", "Tm is calculated as trivalent, with its 4f electrons held in the core, so their moment and levels are left out. Its PAW file is pslibrary's, regenerated with an added f projector that was set by agreement with VASP.", "Tm's empty 4f level may really lie below the conduction band, and narrow the gap.", "The gap in r²SCAN is typically 20 to 30% too narrow, by our tests.", "With spin–orbit coupling a gap in r²SCAN is usually too narrow, so it needn't be nearer the real one than the gap without.", "The ground state's values with spin–orbit coupling are our DFT code's without it, plus the changes that VASP finds in r²SCAN, since our DFT code can't add it with our PAW files that hold 4f electrons in the core."], "caution": "Some of these results are doubtful; see the notes after them.", "structure": {"cell": {"a": 6.756, "b": 11.699, "c": 7.828, "beta": 106.75}, "sites": [["Tl", "2a", 0, 0, 0], ["Tl", "4g", 0, 0.3317, 0], ["Tm", "4h", 0, 0.1666, 0.5], ["Sc", "2d", 0, 0.5, 0.5], ["S", "4i", 0.2405, 0, 0.6945], ["S", "8j", 0.2262, 0.338, 0.6922]], "relaxed_in": "r²SCAN", "starting_structure": "a calculated one from the Alexandria database"}, "values": {"refractive_index_at_long_wavelengths": 2.63, "electronic_permittivity": 6.89, "refractive_index_at_589_nm": 2.83, "refractive_index_at_589_nm_by_polarisation": {"along a": 2.78, "along b": 2.78, "perpendicular to the ab plane": 2.92}, "birefringence_at_long_wavelengths": 0.107, "birefringence_at_589_nm": 0.14, "abbe_number": null, "onset_of_direct_absorption_at_1_per_μm_eV": 3.04, "onset_above_band_gap_eV": 1.36, "onset_of_direct_absorption_at_10_per_μm_eV": 3.38, "direct_absorption_at_589_nm_per_μm": 0, "efficiency_of_an_ideal_solar_cell_0.5_μm_thick_by_direct_absorption_percent": 3.4}, "ground_state": {"method": "r²SCAN", "program": "our DFT code", "energy_above_hull_meV_per_atom": 4, "magnetic_order_without_4f_moments": "none"}, "notes_on_the_results": {"notes": ["Every transition is moved up by 0.40 eV, which makes the least direct gap 2.36 eV, as in HSE06. The band gap in HSE06 is 1.68 eV, and without phonons nothing is absorbed between the two.", "The transition across r²SCAN's least direct gap, at the zone-boundary point k = (0, 0, 0.5), is weak: its Kane energy 2|p|²/m is 0.06 eV, as a mean over polarisations. The first transition at that point whose mean Kane energy is 1 eV or more lies 1.24 eV higher.", "Direct absorption that is under 1 per μm, but can still matter in a thick piece, begins at the least direct gap of 2.36 eV.", "Some polarisation reaches 1 per μm at 2.83 eV, and at 3.13 eV all of them do, a spread of 0.30 eV. The first polarisation lies perpendicular to the ab plane and the last along a, 88° apart.", "Up to 9 eV, the mean ε₂, smoothed by 0.1 eV, has a peak of 14 at 5.1 eV.", "The mean index rises by 0.1852 from 656 to 486 nm, for an Abbe number of 9.9, which doesn't count, since the crystal absorbs at or near those wavelengths.", "Sunlight (AM1.5G) offers 23.2 mA/cm² above the band gap of 1.68 eV, of which a film 500 nm thick on a mirror, with no reflection at its front, absorbs 2.8 by direct transitions. With only the radiative loss of a perfect absorber with that gap, a film's efficiency would be 3.4%. With so indirect a gap a real film also absorbs with a phonon's help, as silicon does, and could be far more efficient.", "Spin–orbit coupling, which is left out, narrows the least direct gap by an estimated 0.20 eV, and may move the onsets by as much.", "The remaining notes are on the crystal's structure and ground state.", "The ground state's band edges weren't searched for again with spin–orbit coupling, so its gap with that may be too wide."]}, "run_times": {"this_property": ["Our DFT code, HSE06 single point with band energies (12 atoms, 48 k-points, bands at 3 k-points): 3.7 min on 16 vCPUs (Intel Xeon).", "Our DFT code, r²SCAN single point with independent-particle optics (12 atoms, 63 k-points, 124 bands, k·p interpolation between the k-points): 3.0 min on 4 vCPUs (Intel Xeon).", "Our DFT code, r²SCAN single point with independent-particle optics (12 atoms, 63 k-points, 1 k-point for the optics, 37 empty bands): 43 s on 4 vCPUs (Intel Xeon).", "Together these used 74 vCPU-minutes."]}}